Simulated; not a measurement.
{"formula": "Cs2MoI5Br", "space_group": "I4mm", "property": "magnetic ground state among collinear orders", "method": {"name": "r²SCAN+U+rVV10 (U = 2.7 eV on Mo)", "program": "dft", "known_error": "On oxides and halides with a U in our tests, it told rightly whether a magnet has a net moment or is an antiferromagnet in 158 of 184, missed measured ordered moments by 0.3 μB on average, and gave an order to 10 of 11 that really have none. Its competing phases and elements may have used any of our builds. Put on one zero, their energies agreed within 0.13 meV per atom in nine of ten, but about one magnetic run in fifty ended in another state."}, "notes": ["The moments are spins alone, and a site's is that within a sphere whose radius is about 0.4 of its atom's shortest bond. That holds only a third to three quarters of a 4d or 5d ion's spin.", "A label such as I2 counts that element's sites, in the structure's order.", "The values with spin–orbit coupling rest on a further run, with no atom moved and the spins started along c. All the others leave it out."], "caution": "Some of these results are doubtful; see the notes after them.", "values": {"magnetic_order": "antiferromagnetic", "kind_of_order_is_decided_in_this_method": false, "net_moment_μB_per_formula_unit": 0.0, "site_moments_μB": {"Mo": [2.26, -2.26], "I2": [0.15, -0.15]}, "with_spin_orbit": {"sizes_of_spin_moments_μB": {"Mo": 2.29}}, "without_it_on_the_same_k_points": {"sizes_of_spin_moments_μB": {"Mo": 2.26}}, "list_of_orders": [{"order": "the ground state's order (spins opposed in none of the Mo–Mo pairs at 7.72 Å and all at 8.16 Å)", "energy_meV_per_magnetic_atom": -1.9}, {"order": "spins opposed in none of the Mo–Mo pairs at 7.72 Å and half at 8.16 Å", "energy_meV_per_magnetic_atom": -0.9}, {"order": "parallel spins", "energy_meV_per_magnetic_atom": 0}, {"order": "spins opposed in 1/4 of the Mo–Mo pairs at 7.72 Å and 3/4 at 8.16 Å", "energy_meV_per_magnetic_atom": 25}, {"order": "spins opposed in all of the Mo–Mo pairs at 7.72 Å and half at 8.16 Å", "energy_meV_per_magnetic_atom": 56}]}, "structure": {"cell": {"a": 7.721, "c": 12.119}, "sites": [["Cs", "4b", 0, 0.5, 0], ["Mo", "2a", 0, 0, 0.2467], ["I", "2a", 0, 0, 0.48], ["I", "8c", 0.2572, 0.2572, 0.249], ["Br", "2a", 0, 0, 0.0296]], "relaxed_in": "r²SCAN+U+rVV10 (U = 2.7 eV on Mo)", "starting_structure": "a calculated one from the Alexandria database"}, "ground_state": {"method": "r²SCAN+U+rVV10", "program": "dft", "energy_above_hull_meV_per_atom": 51}, "notes_on_the_results": {"notes": ["By their coarse meshes of k-points, the list's energies can be several meV off.", "The magnetic order is undecided, since the lowest states are too close to rank with confidence. One of them has a net moment of 2.0 μB per formula unit, and the values are for another. Spins are parallel out to 7.72 Å, and opposed in all of the Mo–Mo pairs at 8.16 Å and in none at 10.92 Å. The spins form alternating (001) layers, 6.1 Å apart. With its spins parallel, the net moment is 2.03 μB per formula unit, which counts the spin outside the spheres too.", "This is the lowest state found from nine collinear starts. The list's distances and energies, per Mo, are from rougher runs with fewer k-points, on the structure relaxed from parallel spins. With the two compared states relaxed and with the full k-points, this state lies 1.8 meV per Mo below parallel spins. The list leaves out further states, from +44 up.", "The electrons with a U may settle in several states, and this is the lowest that a search found in this cell.", "The crystal comes out as a metal with its U, which suits insulators: a U favours moments, and an order of charges or orbitals that would open a gap can be missed.", "Spin–orbit coupling takes the ground state's density of states at the Fermi level from 0.37 to 0.60 per eV per atom. So large a change may come from a sharp peak, and is then unreliable."]}}